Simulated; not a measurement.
{"formula": "HgSe", "space_group": "Pmmn", "property": "electric field gradients and quadrupole couplings", "method": {"name": "r²SCAN+rVV10", "program": "dft", "known_error": "These runs use's own PAW data, which differ from the ground state's."}, "notes": ["The gradients are for atoms at rest. Vzz is the tensor's principal value of largest size. A coupling is the size of eQVzz/h, for the isotope's tabulated quadrupole moment Q (Stone, IAEA, INDC(NDS)-0833, 2021). A site's number counts its element's sites in the structure's order.", "Spin–orbit coupling is left out, which can move the gradients at and beside Hg. In our tests it moved some heavy elements' by next to nothing, and Bi's in Bi₂Se₃ by over half."], "caution": "Some of these results are doubtful; see the notes after them.", "values": {"sites": {"Hg1": {"Vzz_1e21_V_per_m2": -12.4, "asymmetry": 0.36, "Vzz_axis": "along b", "isotope": "201Hg", "quadrupole_coupling_size_MHz": 116, "highest_NQR_line_MHz": 59.4}, "Hg2": {"Vzz_1e21_V_per_m2": 47.2, "asymmetry": 0.07, "Vzz_axis": "at 81° to its shortest bond (to Se)", "isotope": "201Hg", "quadrupole_coupling_size_MHz": 442, "highest_NQR_line_MHz": 221}, "Se1": {"Vzz_1e21_V_per_m2": 9.81, "asymmetry": 0.38}, "Se2": {"Vzz_1e21_V_per_m2": -11.3, "asymmetry": 0.55}}}, "structure": {"origin_choice": 2, "cell": {"a": 4.344, "b": 12.876, "c": 5.981}, "sites": [["Hg", "2a", 0.25, 0.25, 0.0054], ["Hg", "4e", 0.25, 0.6089, 0.577], ["Se", "2b", 0.25, 0.75, 0.263], ["Se", "4e", 0.25, 0.064, 0.1987]], "relaxed_in": "r²SCAN+rVV10", "starting_structure": "a calculated one from the Alexandria database"}, "ground_state": {"method": "r²SCAN+rVV10", "program": "dft", "energy_above_hull_meV_per_atom": 77, "magnetic_order": "none"}, "notes_on_the_results": {"notes": ["At Se1 and Se2, a coarser mesh of k-points may change the gradient by up to a quarter, or by 0.04 × 10²¹ V/m² where it is small.", "We haven't compared a gradient at Hg1 and Hg2 with measurement, so the known error doesn't cover it.", "The remaining notes are on the crystal's structure and ground state.", "The crystal's relaxation moved far from the starting structure.", "The crystal lies 77 meV per atom above another structure of this formula, one from the Materials Project in space group P3_221.", "Another structure of this formula, a measured one (COD 9000047) in space group F-43m, lies 53 meV per atom below the crystal.", "The ground state's bands, in r²SCAN+rVV10, touch or overlap only slightly, and that functional can close a real gap."]}, "run_times": {"this_property": ["r²SCAN+rVV10 single point with electric field gradients (12 atoms, 576 k-points): 3.2 min on 4 vCPUs (Intel Xeon).", "r²SCAN+rVV10 single point with electric field gradients on a coarser k-mesh as a check (12 atoms, 270 k-points): 86 s on 4 vCPUs (Intel Xeon).", "Together these used 19 vCPU-minutes."]}}